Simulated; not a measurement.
{"formula": "Ba6Zn5In", "space_group": "Cmmm", "property": "orbital make-up of the electronic states", "method": {"name": "r²SCAN, with Löwdin's projections of the states", "program": "our DFT code", "known_error": "In our tests on 61 crystals, our DFT code and VASP agreed within 0.05 eV on a centre and 1 point on a share nine times in ten, but another choice of orbitals often changes a share by 10 to 60% of itself, and typically moves a centre by 0.1 eV, or by 0.3 for an early metal's d and 0.7 for a metal's p."}, "notes": ["Our DFT code projects the states on free atoms' orbitals, made orthogonal by Löwdin's method, and our own script averages over energy, so counts and shares are approximate.", "A shell's centre is the mean energy of the middle 80% of its filled states, over all its element's atoms, and its marks are the means around their 10% and 90% points. Its count includes its share of the bonds, so a formally empty shell has one too.", "In our tests against measurement (in arXiv:1505.05245 and arXiv:2007.11150), r²SCAN put the d states of Zn and Cd 1.6 to 3.2 eV too high.", "Energies are from the Fermi level, and states are counted down to −17 eV. A shell may have gaps between its marks, so its centre is a mean and needn't be a level. Weight in a distant band can pull a mark far out, and the centre too.", "Densities of states are of both spins, and are converged to about 5%, except beside narrow peaks and in dips. Those at the Fermi level are averaged over about 0.1 eV, so beside a steep edge they take in its tail.", "The rest of the states lies in shells that aren't named, such as most elements' outer s, or in no orbital, as between the atoms. Most metals' empty p shells aren't projected on, so their neighbours' counts and shares take in part of that weight.", "The empty d shell of Ba is projected on for the shares, and not for the counts.", "The d shell of Ba is wide enough to take in part of the neighbours' states, so its weight at the Fermi level can be too high.", "These states are calculated without spin–orbit coupling, which would split Ba 5p and In 5p."], "values": {"filled_shells": {"Ba 5p": {"electrons_per_atom": 6.0, "centre_eV": -14.1, "lower_mark_eV": -14.4, "upper_mark_eV": -13.8}, "Zn 3d": {"electrons_per_atom": 10.0, "centre_eV": -7.23, "lower_mark_eV": -7.3, "upper_mark_eV": -7.2}, "In 5s": {"electrons_per_atom": 1.7, "centre_eV": -4.94, "lower_mark_eV": -5.6, "upper_mark_eV": -3.5}, "In 5p": {"electrons_per_atom": 3.2, "centre_eV": -0.89, "lower_mark_eV": -4.5, "upper_mark_eV": -0.2}}, "states_at_the_fermi_level_per_eV_per_atom": 0.67, "mean_states_per_eV_per_atom_in_ranges_from_the_fermi_level": {"−1.5 to 0 eV": 0.7, "−0.3 to 0 eV": 0.78, "0 to 0.3 eV": 0.62, "0 to 1.5 eV": 0.69}, "shares_at_the_fermi_level_percent": {"Ba 5d": 58, "In 5p": 10, "In 5s": 1, "the rest": 31}, "states_at_the_fermi_level_per_eV_per_atom_of_its_element": {"Ba 5d": 0.78, "Zn 3d": 0.004, "In 5s": 0.048, "In 5p": 0.8}}, "structure": {"cell": {"a": 5.795, "b": 17.41, "c": 8.283}, "sites": [["Ba", "4k", 0, 0, 0.2408], ["Ba", "8n", 0, 0.3308, 0.2481], ["Zn", "2b", 0.5, 0, 0], ["Zn", "4i", 0, 0.1669, 0], ["Zn", "4j", 0, 0.1598, 0.5], ["In", "2c", 0.5, 0, 0.5]], "relaxed_in": "r²SCAN", "starting_structure": "a calculated one from the Alexandria database"}, "ground_state": {"method": "r²SCAN", "program": "our DFT code", "energy_above_hull_meV_per_atom": 44, "magnetic_order": "none"}, "notes_on_the_results": {"notes": ["Within 1.5 eV of the Fermi level the density of states, per eV and atom and averaged over about 0.1 eV, is highest (1.09) at −0.50 eV. It stays above half of that from −1.08 to +1.08 eV. Within 1.5 eV of the Fermi level it is lowest (0.16) at the lower end of that range."]}, "run_times": {"this_property": ["Our DFT code, r²SCAN single point with density of states, 2 runs (12 atoms, 245 k-points, 1,152-point k-mesh for the density of states): 56 to 59 s each on 16 vCPUs (AMD EPYC).", "Of these, the runs added for the analysis of the shells (methods run: r²SCAN) used 15 vCPU-minutes.", "Of these, the runs added for the analysis of the Fermi level (methods run: r²SCAN) used 16 vCPU-minutes.", "A calculation may also rest on runs that weren't added for it."]}}